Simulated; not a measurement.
{"formula": "K2NaCrCl6", "space_group": "Fm-3m", "property": "magnetic ordering temperature, exchange couplings and magnons", "method": {"name": "r²SCAN+U+rVV10 (U = 1 eV on Cr) fit to collinear orders' energies, with a classical Monte Carlo", "program": "The DFT code and UppASD 6.0.2", "known_error": "On oxides and fluorides with a U it was mostly too low, and came within a quarter of the measured ordering temperature for 7 of 9 in our first test but only 1 of 11 in a second, where it gave 0.1 to 2 times the measured one, and it was far too high for a ferromagnetic iodide."}, "notes": ["The couplings are from the energies of collinear orders, with the relaxed crystal held. 8 runs were made, in cells of up to 40 atoms. The k-meshes have 12 to 36 points.", "The Curie–Weiss temperature is much rougher than an ordering temperature, and can have the wrong sign where couplings compete.", "A coupling's neighbours are the number of such pairs that an atom of its first site has, on average.", "With the same couplings, quantum spins S would have mean-field and Curie–Weiss temperatures (S + 1)/S times as large as these classical ones.", "With a U the couplings and magnons may still be too strong. Classical spins order too low, which can hide that in the temperature.", "The remaining notes are on the crystal's structure and ground state.", "In our tests on five chlorides and bromides, the gap in r²SCAN with a U was up to 1.5 eV too narrow.", "r²SCAN+U+rVV10 can choose the wrong magnetic order, or give one to a crystal that really has none."], "caution": "Some of these results are doubtful; see the notes after them.", "values": {"neel_temperature_K": null, "mean_field_temperature_K": 3.4, "curie_weiss_temperature_K": -10, "model_keeps_the_order": true, "magnon_bandwidth_meV": 1.2, "fastest_magnon_speed_km_per_s": 0.89, "mean_spins_with_what_they_induce_μB": {"Cr": 3.0}, "chief_couplings": [{"pair": "Cr–Cr", "distance_Å": 7.05, "neighbours": 12, "spins": "67% opposed", "J_meV": -0.22}]}, "structure": {"cell": {"a": 9.971}, "sites": [["K", "8c", 0.25, 0.25, 0.25], ["Na", "4a", 0, 0, 0], ["Cr", "4b", 0.5, 0.5, 0.5], ["Cl", "24e", 0.265, 0, 0]], "relaxed_in": "r²SCAN+U+rVV10 (U = 1 eV on Cr)", "starting_structure": "a calculated one from the Materials Project"}, "ground_state": {"method": "r²SCAN+U+rVV10", "program": "dft", "energy_above_hull_meV_per_atom": 16, "magnetic_order": "antiferromagnetic"}, "notes_on_the_results": {"notes": ["They are fitted to E = −Σ J e·e over pairs of unit vectors, so a positive J favours parallel spins. There is 1 coupling, out to 7.1 Å, which takes in those of longer bonds. The fit misses the energies by 0.01 meV per spin, where those energies span 1.8 meV per spin.", "All of one atom's couplings add up to: Cr +0.88 meV. In such a sum each counts as positive where it favours this order. In the model, parallel spins lie 1.8 meV per spin above this order, with the structure held.", "In the model this order is stable against every small turn, so no spiral, canting or other order lies lower.", "In a classical Monte Carlo (UppASD) it orders at 1.1 K, against 3.4 K in mean field. In two directions or three the order has next to no stiffness against a slow twist, since its couplings are weak there, or cancel. The Monte Carlo's figure then rests on what little holds the order together, and on the shape of the sample that was simulated, so it isn't given as a value. Whether and where the real crystal orders would also depend on quantum fluctuations and on the anisotropy, which is left out.", "The magnons are from linear spin-wave theory without anisotropy. The long waves' speed in the slowest direction couldn't be settled.", "The remaining notes are on the crystal's structure and ground state.", "The spins lie 7.1 Å or more apart and hardly couple, so they would be paramagnetic at all but the lowest temperatures."]}, "run_times": {"this_property": ["r²SCAN+U+rVV10 single point, 4 runs (20 atoms, spin-polarised): from 28 s to 53 s (both of those: 36 k-points) on 4 vCPUs (Intel Xeon), summing to 2.4 min.", "r²SCAN+U+rVV10 single point, 4 runs (40 atoms, spin-polarised): from 9 s to 19 s (both of those: 16 k-points) on 16 vCPUs, summing to 59 s.", "UppASD, classical Heisenberg Monte Carlo temperature scan with the model's ground state and spin waves (2 spins and 12 couplings per cell, supercells of some thousands of spins): 16 s on 16 vCPUs (Intel Xeon).", "Together these used 30 vCPU-minutes."]}}